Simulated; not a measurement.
{"series": "Exchange of hydroxide, oxide or water for L, with a charge of 0, to give W(VI) with 2 × L, at a net charge of 0", "what_changes": "the ligand L", "about": "These values are gathered from the members' own records, and the series may have further members that aren't given here. A pair of members is compared in the methods that have both. The methods disagree on it if two put it in opposite orders, each by more than any stated margin, and it's otherwise too close to tell if one is within that margin. Signs are counted likewise. A percentage is null where the mean size is within the margin. Agreement between methods doesn't show that they're right.", "quantities": [{"quantity": "log₁₀ K of exchange, with 12 outer waters", "methods_and_checks": ["Single points in def2-TZVPD and SMD water, with any CCSD(T) in a local approximation (DLPNO) and near its basis limit, on B3LYP-D4's structures and vibrations of the lowest forms that a learned potential proposed, at 25 °C. Any CCSD(T) has ωB97M-V's outer waters. All methods share their arrangements, which scatter by about 6 kJ/mol a solute, so small differences between members may be chance. We found too few measured constants of this sort to check it. As a rough guide, this is the check of our binding constants. Against 553 binding constants that were measured, or follow from measured constants, ωB97M-V's values with 12 outer waters were 2.5 powers of ten off on average (50% of their mean size), with a mean error of +1.8.", {"for": ["acetate, as C₂H₄O₂", "fluoride, as HF", "glycinate, as C₂H₅NO₂", "peroxide, as H₂O₂"], "about": "The local approximation can err more for a metal's oxo ions than for other species. On seven such reactions it was within 0.04 eV of canonical CCSD(T) for four, and off by 1.0, 2.2 and 2.3 powers of ten for the rest, the last being for HMnO₄'s pKa with no outer waters, which it puts at −2.0 against the canonical −4.3 (about 50% off)."}], "members": [{"member": "acetate, as C₂H₄O₂", "note": "[WO₂(C₂H₃O₂)(OH)(H₂O)₂] + C₂H₄O₂ ⇌ [WO₂(C₂H₄O₂)₂(OH)₂] + H₂O.", "ωB97M-V": -3.5, "PBE0-D3(BJ)": -3.8, "r²SCAN-D4": -4.1, "CCSD(T)": -4.0}, {"member": "catecholate, as C₆H₆O₂", "note": "[WO(C₆H₄O₂)(OH)₂(H₂O)] + C₆H₆O₂ ⇌ [WO(C₆H₄O₂)(C₆H₅O₂)(OH)] + 2 H₂O.", "ωB97M-V": -0.1, "PBE0-D3(BJ)": 1.5, "r²SCAN-D4": 0.6}, {"member": "fluoride, as HF", "note": "[WO₂F(OH)(H₂O)₂] + HF ⇌ [WO₂F₂(H₂O)₂] + H₂O.", "ωB97M-V": 4.1, "PBE0-D3(BJ)": 3.7, "r²SCAN-D4": 3.3, "CCSD(T)": 3.9}, {"member": "glycinate, as C₂H₅NO₂", "note": "[WO₂(C₂H₄NO₂)(OH)(H₂O)] + C₂H₅NO₂ ⇌ [WO₂(C₂H₄NO₂)(C₂H₅NO₂)(OH)] + H₂O.", "ωB97M-V": -2.1, "PBE0-D3(BJ)": -1.8, "r²SCAN-D4": -2.7, "CCSD(T)": -1.8}, {"member": "malonate, as C₃H₄O₄", "note": "[WO₂(C₃H₃O₄)(OH)(H₂O)] + C₃H₄O₄ ⇌ [WO₂(C₃H₃O₄)₂(H₂O)] + H₂O. Its record lists a doubt.", "ωB97M-V": -0.5, "PBE0-D3(BJ)": -1.1, "r²SCAN-D4": -1.2}, {"member": "oxalate, as C₂H₂O₄", "note": "[WO(C₂O₄)(OH)₂(H₂O)] + C₂H₂O₄ ⇌ [WO₂(C₂HO₄)(C₂H₂O₄)(OH)(H₂O)]. Its record lists a doubt.", "ωB97M-V": -9.5, "PBE0-D3(BJ)": -11.2, "r²SCAN-D4": -11.3}, {"member": "peroxide, as H₂O₂", "note": "[WO(O₂)(OH)₂(H₂O)₂] + H₂O₂ ⇌ [WO(O₂)₂(H₂O)₂] + 2 H₂O.", "ωB97M-V": 2.9, "PBE0-D3(BJ)": 5.2, "r²SCAN-D4": 4.3}, {"member": "phosphate, as H₃PO₄", "note": "[WO₂(H₂PO₄)(OH)(H₂O)₂] + H₃PO₄ ⇌ [WO(H₂PO₄)₂(OH)₂(H₂O)] + H₂O.", "ωB97M-V": 1.0, "PBE0-D3(BJ)": 1.3, "r²SCAN-D4": 0.2}, {"member": "silicate, as H₄SiO₄", "note": "[WO₂(H₃SiO₄)(OH)(H₂O)₂] + H₄SiO₄ ⇌ [WO₂(H₃SiO₄)₂(H₂O)₂] + H₂O.", "ωB97M-V": 0.9, "PBE0-D3(BJ)": -0.1, "r²SCAN-D4": -1.1}]}, {"quantity": "log₁₀ K of exchange, with no outer waters", "methods_and_checks": ["Single points in def2-TZVPD and SMD water, with any CCSD(T) in a local approximation (DLPNO) and near its basis limit, on B3LYP-D4's structures and vibrations of the lowest forms that a learned potential proposed, at 25 °C. Each species' form was chosen by ωB97M-V, allowing for outer waters, and so needn't be its lowest without them, or in another method. We found too few measured constants of this sort to check it. As a rough guide, this is the check of our binding constants. Against 553 binding constants that were measured, or follow from measured constants, ωB97M-V's values with no outer waters were 9.3 powers of ten off on average (185% of their mean size), with a mean error of +9.3.", {"for": ["acetate, as C₂H₄O₂", "fluoride, as HF", "glycinate, as C₂H₅NO₂", "peroxide, as H₂O₂"], "about": "The local approximation can err more for a metal's oxo ions than for other species. On seven such reactions it was within 0.04 eV of canonical CCSD(T) for four, and off by 1.0, 2.2 and 2.3 powers of ten for the rest, the last being for HMnO₄'s pKa with no outer waters, which it puts at −2.0 against the canonical −4.3 (about 50% off)."}], "members": [{"member": "acetate, as C₂H₄O₂", "note": "[WO₂(C₂H₃O₂)(OH)(H₂O)₂] + C₂H₄O₂ ⇌ [WO₂(C₂H₄O₂)₂(OH)₂] + H₂O.", "ωB97M-V": -1.1, "PBE0-D3(BJ)": -1.0, "r²SCAN-D4": -1.0, "LC-ωPBE-D3(BJ)": -1.0, "CCSD(T)": -1.7}, {"member": "catecholate, as C₆H₆O₂", "note": "[WO(C₆H₄O₂)(OH)₂(H₂O)] + C₆H₆O₂ ⇌ [WO(C₆H₄O₂)(C₆H₅O₂)(OH)] + 2 H₂O.", "ωB97M-V": 0.3, "PBE0-D3(BJ)": 0.8, "r²SCAN-D4": 0.3, "LC-ωPBE-D3(BJ)": 0.8}, {"member": "fluoride, as HF", "note": "[WO₂F(OH)(H₂O)₂] + HF ⇌ [WO₂F₂(H₂O)₂] + H₂O.", "ωB97M-V": 5.4, "PBE0-D3(BJ)": 4.9, "r²SCAN-D4": 5.7, "LC-ωPBE-D3(BJ)": 5.7, "CCSD(T)": 5.1}, {"member": "glycinate, as C₂H₅NO₂", "note": "[WO₂(C₂H₄NO₂)(OH)(H₂O)] + C₂H₅NO₂ ⇌ [WO₂(C₂H₄NO₂)(C₂H₅NO₂)(OH)] + H₂O.", "ωB97M-V": 2.9, "PBE0-D3(BJ)": 2.7, "r²SCAN-D4": 2.7, "LC-ωPBE-D3(BJ)": 3.2, "CCSD(T)": 3.2}, {"member": "malonate, as C₃H₄O₄", "note": "[WO₂(C₃H₃O₄)(OH)(H₂O)] + C₃H₄O₄ ⇌ [WO₂(C₃H₃O₄)₂(H₂O)] + H₂O. Its record lists a doubt.", "ωB97M-V": -4.0, "PBE0-D3(BJ)": -4.1, "r²SCAN-D4": -4.0, "LC-ωPBE-D3(BJ)": -4.2}, {"member": "oxalate, as C₂H₂O₄", "note": "[WO(C₂O₄)(OH)₂(H₂O)] + C₂H₂O₄ ⇌ [WO₂(C₂HO₄)(C₂H₂O₄)(OH)(H₂O)]. Its record lists a doubt.", "ωB97M-V": -7.3, "PBE0-D3(BJ)": -6.9, "r²SCAN-D4": -6.8, "LC-ωPBE-D3(BJ)": -7.8}, {"member": "peroxide, as H₂O₂", "note": "[WO(O₂)(OH)₂(H₂O)₂] + H₂O₂ ⇌ [WO(O₂)₂(H₂O)₂] + 2 H₂O.", "ωB97M-V": 2.4, "PBE0-D3(BJ)": 3.0, "r²SCAN-D4": 3.6, "LC-ωPBE-D3(BJ)": 2.4}, {"member": "phosphate, as H₃PO₄", "note": "[WO₂(H₂PO₄)(OH)(H₂O)₂] + H₃PO₄ ⇌ [WO(H₂PO₄)₂(OH)₂(H₂O)] + H₂O.", "ωB97M-V": 2.4, "PBE0-D3(BJ)": 4.1, "r²SCAN-D4": 3.9, "LC-ωPBE-D3(BJ)": 3.9}, {"member": "silicate, as H₄SiO₄", "note": "[WO₂(H₃SiO₄)(OH)(H₂O)₂] + H₄SiO₄ ⇌ [WO₂(H₃SiO₄)₂(H₂O)₂] + H₂O.", "ωB97M-V": 0.3, "PBE0-D3(BJ)": 0.6, "r²SCAN-D4": 0.2, "LC-ωPBE-D3(BJ)": 0.7}]}, {"quantity": "the product's shortest bond from the centre to that ligand, in Å", "methods_and_checks": ["B3LYP-D4 in C-PCM water, with no outer waters. Each species' form was chosen by ωB97M-V, allowing for outer waters, and so needn't be its lowest without them, or in another method."], "members": [{"member": "acetate, as C₂H₄O₂", "note": "In [WO₂(C₂H₄O₂)₂(OH)₂].", "B3LYP-D4": 2.31}, {"member": "catecholate, as C₆H₆O₂", "note": "In [WO(C₆H₄O₂)(C₆H₅O₂)(OH)].", "B3LYP-D4": 1.923}, {"member": "fluoride, as HF", "note": "In [WO₂F₂(H₂O)₂].", "B3LYP-D4": 1.911}, {"member": "glycinate, as C₂H₅NO₂", "note": "In [WO₂(C₂H₄NO₂)(C₂H₅NO₂)(OH)].", "B3LYP-D4": 2.048}, {"member": "malonate, as C₃H₄O₄", "note": "In [WO₂(C₃H₃O₄)₂(H₂O)].", "B3LYP-D4": 1.962}, {"member": "oxalate, as C₂H₂O₄", "note": "In [WO₂(C₂HO₄)(C₂H₂O₄)(OH)(H₂O)].", "B3LYP-D4": 2.054}, {"member": "peroxide, as H₂O₂", "note": "In [WO(O₂)₂(H₂O)₂].", "B3LYP-D4": 1.935}, {"member": "phosphate, as H₃PO₄", "note": "In [WO(H₂PO₄)₂(OH)₂(H₂O)].", "B3LYP-D4": 1.977}, {"member": "silicate, as H₄SiO₄", "note": "In [WO₂(H₃SiO₄)₂(H₂O)₂].", "B3LYP-D4": 1.937}]}]}